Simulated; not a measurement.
{"formula": "Cu2Ge0.467Sn0.533Te3", "space_group": "Imm2", "property": "random alloy", "of": {"alloy": "Cu2Ge1-xSnxTe3", "x": 0.533}, "method": {"name": "r²SCAN+rVV10 on a special quasirandom cell of 90 atoms, at 0 K and without the entropy of mixing", "program": "The DFT code, and icet 4.0 for the arrangement", "known_error": "We have no test on such alloys, and in our tests on six alloys of two metals, the mixing energy missed the measured or fitted one by 17 meV per atom on average, and by 48 in Cu–Au."}, "notes": ["In our tests two codes' mixing energies differed by up to 1.3 meV per atom, which here would be 0.03 eV in the interaction parameter.", "Neither end member was found to have moments, and the cell was calculated without spin.", "The cell has only 15 shared sites, so it is a rough stand-in for a random alloy.", "The distances are means over each shared site's 4 nearest atoms.", "Our list of phases has no other structure of this formula, so none was compared."], "values": {"mixing_energy_meV_per_atom": 2.0, "interaction_parameter_eV_per_shared_site": 0.049, "formation_energy_eV_per_atom": -0.123, "density_g_per_cm3": 6.14, "volume_Å3_per_atom": 27.34, "volume_above_vegards_law_percent": 0.0, "mean_nearest_neighbour_distances_Å": {"Ge–Te": 2.66, "Sn–Te": 2.81}}, "structure": {"cell": {"a": 4.3, "b": 12.764, "c": 5.978}, "sites": [["Cu", "4d", 0, 0.3312, 0], [{"Ge": 0.467, "Sn": 0.533}, "2a", 0, 0, 0.0267], ["Te", "2b", 0, 0.5, 0.2311], ["Te", "4d", 0, 0.1769, 0.2727]], "relaxed_in": "r²SCAN+rVV10", "starting_structure": "one between the relaxed Cu2GeTe3 and Cu2SnTe3, both begun in the structure of Cu2GeTe3, which is a calculated one from the Materials Project"}, "ground_state": {"method": "r²SCAN+rVV10", "program": "dft", "energy_above_hull_meV_per_atom": 22}, "notes_on_the_results": {"notes": ["Among measured and predicted phases the hull is of Cu3GeTe4 (I-42m), Cu5Sn2Te7 (C2) and SnTe (Fm-3m), and lies 20 meV per atom below the end members in this structure, from which the mixing energy is taken.", "The mixing energy takes the end members on the cell's own k-points, and would be 1.9 meV per atom with them on their usual meshes. In our tests on small cells of metals, the k-points left errors of up to 4 meV per atom in the mixing energy.", "The structure is the supercell's average, in Cu2GeTe3's symmetry, and the atoms lie up to 0.13 Å from its sites. A learned potential took the relaxation's first steps, and DFT finished it.", "The formation energy is relative to fcc Cu, diamond Ge, grey Sn and trigonal Te."]}, "run_times": {"this_property": ["r²SCAN+rVV10 single point, 12 runs (6 atoms): from 13 s (192 k-points, light settings) to 1.7 min (192 k-points, spin-polarised, light settings) on 4 vCPUs (Intel Xeon), summing to 9.2 min.", "r²SCAN+rVV10 single point (90 atoms, 48 k-points): 33 min on 32 vCPUs (AMD EPYC).", "r²SCAN+rVV10 single point, 2 runs (6 atoms, 720 k-points): 34 to 46 s each on 16 vCPUs.", "r²SCAN+rVV10 relaxation, 3 runs (5 steps): from 35 s (6 atoms, 240 k-points) to 42 min (90 atoms, 2×2×2 k-mesh) on 16 vCPUs, summing to 44 min.", "r²SCAN+rVV10 single point with band energies, 4 runs (6 atoms): from 17 s (320 k-points, bands at 233 k-points) to 61 s (243 k-points, bands at 712 k-points) on 16 vCPUs (Intel Xeon), summing to 2.2 min.", "r²SCAN+rVV10 single point with band energies, 4 runs (6 atoms): from 24 s (15 k-points, bands at 5 k-points) to 45 s (243 k-points, bands at 15 k-points) on 4 vCPUs (Intel Xeon), summing to 2.1 min.", "r²SCAN+rVV10 single point with density of states (6 atoms, 135 k-points, 1,080-point k-mesh for the density of states): 25 s on 16 vCPUs (Intel Xeon).", "r²SCAN+rVV10+SOC single point with density of states (6 atoms, 135 k-points, 1,080-point k-mesh for the density of states): 74 s on 16 vCPUs (Intel Xeon).", "r²SCAN+rVV10+SOC single point with band energies (6 atoms, 135 k-points, bands at 11 k-points): 46 s on 16 vCPUs (Intel Xeon).", "r²SCAN+rVV10+SOC single point with band energies (6 atoms, 15 k-points, bands at 5 k-points): 82 s on 4 vCPUs (Intel Xeon).", "The learned potential PET-MAD, first guess at the structure, which DFT may not use (6 atoms): 16 s on 4 vCPUs (AMD EPYC).", "The learned potential PET-MAD, relaxations of the shaken end members, with the choice of their supercell (90 atoms): 58 s on 4 vCPUs (AMD EPYC).", "HSE06 single point with band energies, 3 runs (6 atoms, bands at 5 k-points): from 2.0 min to 2.5 min (both of those: 135 k-points) on 16 vCPUs, summing to 6.5 min.", "icet and the learned potential PET-MAD, search for a special quasirandom structure, and its relaxation to start DFT from (90 atoms): 52 s on 4 vCPUs (AMD EPYC).", "Together these used 33 vCPU-hours.", "Of these, the runs added for a random alloy's supercell used 33 vCPU-hours.", "Its runs, timed or not, include those on its pure end members."]}}